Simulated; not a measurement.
{"formula": "ScCu2Si2", "space_group": "I4/mmm", "property": "surface energy and work function", "of": {"face": "(0 0 1)", "terminations": ["Si, with Sc at 1.14 Å beneath it as cut", "2 Cu, with Si at 1.37 Å beneath it as cut"]}, "method": {"name": "r²SCAN on a slab", "program": "dft", "known_error": "In our r²SCAN tests, work functions were 0.2 eV too low on average and up to 0.7 (37 faces of 16 crystals), and five elements' mean surface energies within 21% of measurement; compounds' are untested."}, "notes": ["The surface stress is rough: in our test on one face of a metal, it went from 0.8 to 1.9 N/m with the mesh and the thickness.", "The cut breaks 27.7 Cu–Si (2.34 Å) and 27.7 Sc–Cu (3.14 Å) bonds per nm², for the two new faces together.", "The slab's two sides differ, so its energy and stress are their means, and any pair of numbers is in the order of the terminations.", "The slab is bare and stoichiometric. A learned potential (PET-OMat) chose its cut and starting positions, from which r²SCAN relaxed it, with its middle held. A reconstruction may have been missed, and no other thickness was tried."], "structure": {"cell": {"a": 3.803, "c": 10.018}, "sites": [["Sc", "2a", 0, 0, 0], ["Cu", "4d", 0, 0.5, 0.25], ["Si", "4e", 0, 0, 0.3864]], "relaxed_in": "r²SCAN", "starting_structure": "a calculated one from the Materials Project", "slab": {"atoms": 15, "thickness_A": 15.0, "surface_cell": {"a": 3.8, "b": 3.8, "gamma": 90.0}}}, "values": {"mean_surface_energy_J_per_m2": 1.99, "work_function_eV": [5.09, 4.4], "mean_tensile_surface_stress_averaged_over_directions_N_per_m": 1.6, "outer_atoms_move_out_from_slab_middle_A": [{"Si": 0.06}, {"Cu": -0.15}]}, "ground_state": {"method": "r²SCAN", "program": "dft", "energy_above_hull_meV_per_atom": 0, "magnetic_order": "none"}, "notes_on_the_results": {"notes": ["Another cut of this face gives 1.88 J/m²."]}, "run_times": {"this_property": ["The learned potential PET-OMat, first guess at the structure, which DFT may not use (5 atoms): 8 s on 4 vCPUs (AMD EPYC).", "The learned potential PET-OMat, screening and relaxations of candidate slabs, 3 runs (at most 112 atoms): from 29 s (1 face) to 2.9 min (12 faces) on 16 vCPUs, summing to 4.0 min.", "r²SCAN relaxation in a fixed cell, 5 runs (cell with vacuum): from 11 s (15 atoms, 100 k-points, 4 steps) to 65 s (40 atoms, 40 k-points, 5 steps) on 16 vCPUs (AMD EPYC), summing to 3.2 min.", "r²SCAN single point, 6 runs: from 27 s (10 atoms, 1,710 k-points) to 57 s (20 atoms, 225 k-points, cell with vacuum) on 16 vCPUs (AMD EPYC), summing to 4.4 min.", "r²SCAN single point, 4 runs: from 31 s (15 atoms, 225 k-points, cell with vacuum) to 90 s (5 atoms, 2,730 k-points) on 4 vCPUs (AMD EPYC), summing to 4.1 min.", "Together these used 3.4 vCPU-hours.", "These runs were for 5 cuts of its faces together."]}}